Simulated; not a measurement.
{"formula": "ZnMnSnO4", "space_group": "P4_122", "property": "Bader charges", "method": {"name": "r²SCAN+U (U = 1.7 eV on Mn), with Bader's analysis of the density", "program": "our DFT code", "known_error": "In our tests on over 100 crystals, our DFT code's and VASP's mean charges of an element differed by 0.01 e in the median, and by about 0.3 e at most, in perchlorates, where our DFT code's match a calculation with all the electrons."}, "notes": ["A Bader charge is not an oxidation state: in a salt it's usually smaller, and in an alloy it also counts how the atoms share the space.", "Our own script averages the atoms' charges, and gives any maximum of the density on a bond between two like atoms of a non-metal or metalloid to those atoms.", "The values leave out spin–orbit coupling.", "The remaining notes are on the crystal's structure and ground state.", "In our tests on oxides of divalent Mn or Ni, the gap in r²SCAN with a U was mostly too narrow, by up to 1.8 eV.", "r²SCAN+U can choose the wrong magnetic order, or give one to a crystal that really has none."], "caution": "The crystal's structure or ground state is in some doubt; see the notes after the results.", "structure": {"cell": {"a": 6.223, "c": 8.7}, "sites": [["Zn", "4c", 0.2573, 0.2573, 0.375], ["Mn", "4a", 0, 0.2263, 0], ["Sn", "4b", 0.5, 0.2362, 0], ["O", "8d", 0.0098, 0.2628, 0.7494], ["O", "8d", 0.262, 0.4779, 0.9884]], "relaxed_in": "r²SCAN+U (U = 1.7 eV on Mn)", "starting_structure": "a calculated one from the Open Quantum Materials Database"}, "values": {"mean_charges_e": {"Zn": 1.34, "Mn": 1.51, "Sn": 2.52, "O": -1.34}, "mean_basin_volumes_Å3": {"Zn": 11.4, "Mn": 9.6, "Sn": 9.9, "O": 13.3}}, "ground_state": {"method": "r²SCAN+U", "program": "our DFT code", "energy_above_hull_meV_per_atom": 11, "magnetic_order": "antiferromagnetic"}, "notes_on_the_results": {"notes": ["The remaining notes are on the crystal's structure and ground state.", "The crystal lies 11 meV per atom above another structure of this formula, one from OQMD in space group P4_122 too but with its atoms arranged differently."]}, "run_times": {"this_property": ["Our DFT code, r²SCAN+U single point with Bader charges (56 atoms, 54 k-points, spin-polarised): 98 s on 16 vCPUs (AMD EPYC)."]}}